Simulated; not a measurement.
{"material": "amorphous Si₇₈Sc₂₂ oxide", "family": "silicate, aluminate and oxynitride glasses", "design": {"Al": 0, "Mg": 0, "Sr": 0, "La": 0, "Y": 0, "Sc": 22, "Ta": 0, "Ti": 0, "nitrogen": 0}, "nominal_atomic_percent": {"Si": 26.99, "Sc": 7.61, "O": 65.4}, "method": "A learned potential (a NEP fitted to r²SCAN) cooled 16 melts of about 399 atoms from 4024 K at 7 K/ps in LAMMPS. Anions were kept from pairing in the melts, and any percentage of N in the name is of the anions. The densities and neighbours are the potential's, at 300 K, over the 16 that stayed amorphous. The mean coordination counts the anions around a cation, which lie within 2.75 Å of Sc and 2.1 Å of Si. The neighbours are counted in the same way. The rest are means over small cells, which the potential quenched faster. r²SCAN in the DFT code relaxed the atoms without spin, in a cell whose volume the potential had set, and HSE06 was run on the result. A gap lies between a cell's highest filled and lowest empty levels at Γ, so tail and defect states count. The formation energy is from the elements' crystals and O₂ and N₂ molecules, with no correction. The quench is many orders of magnitude faster than any real melt's, and the glass has no hydrogen or pores, so a deposited film may be denser or lighter. This composition may crystallise or unmix when it is really melted.", "check_against_measurements": {"summary": "This method's density was compared with 56 measurements on bulk silicate, aluminate and oxynitride glasses, of which 23 were new after the potential's last refit. It was 4% low on average and 11% low at worst, in the only glass with Ta, and a change between two glasses was off by 3.7% (root mean square). Only one glass had Ti, and every one with nitrogen also had Mg, Sr, Sc, Y or La. The number density is the same quantity over the known mean mass, so it has the same errors. No deposited film was compared, and nor was any gap, formation energy or coordination number.", "properties": {"density": {"bar": "met", "least_change_taken_as_resolved": "8%"}, "number density": {"bar": "met", "least_change_taken_as_resolved": "8%"}}}, "density_g_per_cm3": {"mean": 2.464, "standard_error": 0.01}, "atoms_per_nm3": {"mean": 69.142, "standard_error": 0.261}, "mean_coordination": {"mean": 4.284, "standard_error": 0.007}, "formation_energy_ev_per_atom": {"mean": -3.042, "standard_error": 0.009}, "r2scan_gap_ev": {"mean": 4.426, "standard_error": 0.223}, "hse06_gap_ev": {"mean": 5.72, "standard_error": 0.261}, "each_glass_density_g_per_cm3": [2.432, 2.442, 2.545, 2.47, 2.452, 2.428, 2.443, 2.524, 2.454, 2.429, 2.474, 2.441, 2.436, 2.525, 2.43, 2.504], "neighbours": {"Sc": {"O": {"number": 5.286, "distance_angstrom": 2.142}}, "Si": {"O": {"number": 4.002, "distance_angstrom": 1.627}}}, "small_cells": {"asked": 6, "relaxed": 6, "with_hse06": 6, "whose_relaxation_ended_early": 0, "with_crystalline_order": 0}, "run_times": ["a learned potential's quench at 7 K/ps in LAMMPS, 4 melts to a run, 4 runs (399 to 401 atoms): 2,831 to 3,118 s each on 4 vCPUs (AMD EPYC, Intel Xeon).", "a learned potential's quench of 6 small cells in LAMMPS (81 atoms): 155 s on 4 vCPUs (AMD EPYC).", "r²SCAN relaxation, 6 runs (78 to 81 atoms): 39 to 71 s each on 16 vCPUs (AMD EPYC, Intel Xeon).", "r²SCAN single point, 6 runs (78 to 81 atoms): 5 to 8 s each on 16 vCPUs (AMD EPYC, Intel Xeon).", "HSE06 single point, 6 runs (78 to 81 atoms): 11 to 17 s each on 16 vCPUs (AMD EPYC)."]}